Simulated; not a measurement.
{"formula": "La2Cu3Ga5", "space_group": "Ibam", "property": "plasma frequency and Fermi velocity", "method": {"name": "r²SCAN", "program": "The DFT code and BoltzTraP2 26.3.1", "known_error": "In our tests on 28 metals, its plasma frequencies missed the measured ones by 13% in the median and were mostly too high, most of all in the magnets Fe and FeSn, at 1.7 and 2.6 times the measured."}, "notes": ["BoltzTraP2 interpolated the bands from 5067 irreducible k-points. The sums over the Fermi surface are at 300 K, without spin–orbit coupling. The plasma frequency is Drude's, unscreened. All electrons are taken to have one mean free path λ, which isn't calculated. Correlations that make electrons heavier are left out."], "caution": "The crystal's structure or ground state is in some doubt; see the notes after the results.", "structure": {"cell": {"a": 10.259, "b": 12.071, "c": 6.025}, "sites": [["La", "8j", 0.2457, 0.3726, 0], ["Cu", "4a", 0, 0, 0.25], ["Cu", "8j", 0.1225, 0.6268, 0], ["Ga", "4b", 0.5, 0, 0.25], ["Ga", "8g", 0, 0.2465, 0.25], ["Ga", "8j", 0.139, 0.1148, 0]], "relaxed_in": "r²SCAN", "starting_structure": "a calculated one from the Alexandria database"}, "values": {"plasma_frequency_eV": 4.29, "rms_fermi_velocity_1e5_m_per_s": 5.62, "resistivity_times_mean_free_path_1e-16_ohm_m2": 16.1, "lowest_plasma_frequency_eV": 4.08, "highest_plasma_frequency_eV": 4.45, "resistivity_times_mean_free_path_along_best_axis_1e-16_ohm_m2": 15.3, "resistivity_times_mean_free_path_along_worst_axis_1e-16_ohm_m2": 17.4}, "ground_state": {"method": "r²SCAN", "program": "dft", "energy_above_hull_meV_per_atom": 0, "magnetic_order": "none"}, "notes_on_the_results": {"notes": ["The plasma frequency is 4.45 eV along b, 4.35 along c and 4.08 along a, with a root mean square of 4.29. On their own k-mesh, these sums have 0.42 states per eV and atom at the Fermi level.", "The resistivity times λ is 15.3 × 10⁻¹⁶ Ω m² along b, 15.9 along c and 17.4 along a, with a harmonic mean of 16.1.", "The remaining notes are on the crystal's structure and ground state.", "Learned potentials relaxed some other structures of this formula and put them higher, and DFT didn't calculate them, so one may still be lower."]}, "run_times": {"this_property": ["r²SCAN single point with band energies, 18 runs (20 atoms, 144 k-points): from 19 s (bands at 51 k-points) to 4.9 min (bands at 845 k-points) on 16 vCPUs, summing to 34 min.", "BoltzTraP2, band interpolation and Boltzmann transport, 5 runs (20 atoms, 9 bands): from 3 s (51 irreducible k-points) to 20 s (1,718 irreducible k-points) on 4 vCPUs (AMD EPYC), summing to 40 s.", "BoltzTraP2, band interpolation and Boltzmann transport (20 atoms, 9 bands, 5,067 irreducible k-points): 89 s on 32 vCPUs (AMD EPYC).", "Together these used 10 vCPU-hours."]}}